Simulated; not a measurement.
{"formula": "HoNbO4", "space_group": "C2/c", "property": "elastic stiffness", "method": {"name": "r²SCAN, from the stresses under strains of about 1% with the atoms relaxed, at 0 K", "program": "our DFT code", "known_error": "In our tests of r²SCAN on semiconductors and insulators without moments, the bulk modulus was typically 6% from the measured one (167 crystals), and the shear modulus 4%, mostly too high (57)."}, "notes": ["The constants are the independent ones, in Voigt's notation, with x along a and y in the plane of a and b.", "The first three moduli are a polycrystal's, as Hill's means of Reuss's and Voigt's bounds, and they give the sound speeds and the Debye temperature. The hydrostatic bulk modulus is a single crystal's, in the limit of zero pressure. The minimum conductivity is Cahill's estimate of what vibrations alone would carry in the same solid fully disordered, at high temperature, and isn't the crystal's.", "An elastically stable crystal can still have unstable vibrations.", "With 4f held in the core, any softening from those electrons' order or their response to a strain is left out. In our tests on 19 such crystals of trivalent lanthanides, eight of them elements, the bulk modulus was typically 4% from the measured one.", "The remaining notes are on the crystal's structure and ground state.", "Ho is calculated as trivalent, with its 4f electrons held in the core, so their moment and levels are left out. Its PAW file is pslibrary's, regenerated with an added f projector that was set by agreement with VASP.", "The gap in r²SCAN is usually too narrow, but the 4f levels that are left out, above all Pr's and Tb's, can really lie inside a wide gap, and make the real one narrower still."], "values": {"bulk_modulus_GPa": 159, "shear_modulus_GPa": 65.6, "young_modulus_GPa": 173, "poisson_ratio": 0.32, "elastically_stable": true, "elastic_constants_GPa": {"C11": 246, "C12": 81.5, "C13": 164, "C22": 244, "C23": 92.5, "C33": 286, "C44": 57.8, "C55": 89.9, "C66": 57.9, "C15": 27.0, "C25": -3.4, "C35": -26.7, "C46": -0.9}, "density_g_per_cm3": 7.35, "hydrostatic_bulk_modulus_GPa": 156, "bulk_modulus_bounds_GPa": [156, 161], "shear_modulus_bounds_GPa": [60.9, 70.4], "universal_anisotropy_index": 0.81, "bulk_over_shear_modulus": 2.42, "young_moduli_along_x_y_z_GPa": [128, 209, 149], "linear_compressibilities_along_x_y_z_per_TPa": [2.35, 2.85, 1.21], "longitudinal_sound_speed_km_per_s": 5.79, "transverse_sound_speed_km_per_s": 2.99, "mean_sound_speed_km_per_s": 3.35, "debye_temperature_K": 434, "minimum_lattice_thermal_conductivity_W_per_m_K": 1.2}, "measured": ["Measured: bulk modulus 185 GPa (fergusonite, monoclinic, 300 K, high-pressure powder XRD)."], "structure": {"cell": {"a": 7.057, "b": 10.915, "c": 5.078, "beta": 131.96}, "sites": [["Ho", "4e", 0, 0.1283, 0.25], ["Nb", "4e", 0, 0.6088, 0.25], ["O", "8f", 0.162, 0.2888, 0.662], ["O", "8f", 0.2484, 0.4677, 0.2034]], "relaxed_in": "r²SCAN", "starting_structure": "a calculated one from the Materials Project"}, "ground_state": {"method": "r²SCAN", "program": "our DFT code", "energy_above_hull_meV_per_atom": 0, "magnetic_order_without_4f_moments": "none"}, "run_times": {"this_property": ["Our DFT code, r²SCAN relaxation in a fixed cell for the elastic constants, 9 runs (12 atoms, 128 k-points): from 10 s (1 step) to 49 s (5 steps) on 4 vCPUs, summing to 3.8 min."]}}